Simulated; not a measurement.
{"formula": "Ag3Sn", "space_group": "Fm-3m", "property": "surface energy and work function", "of": {"face": "(1 1 1)", "termination": "half a plane of Sn, with Ag at 0.97 Å beneath it as cut"}, "method": {"name": "r²SCAN on a slab", "program": "dft", "known_error": "In our r²SCAN tests, work functions were 0.2 eV too low on average and up to 0.7 (37 faces of 16 crystals), and five elements' mean surface energies within 21% of measurement; compounds' are untested."}, "notes": ["The surface stress is rough: in our test on one face of a metal, it went from 0.8 to 1.9 N/m with the mesh and the thickness.", "The cut leaves half of one plane on each side, and a face that ends in a whole plane can have very different values.", "The cut breaks 35.8 Ag–Sn (2.91 to 3.36 Å) and 25.5 Ag–Ag (2.91 to 3.36 Å) bonds per nm², for the two new faces together.", "The slab is bare and stoichiometric. A learned potential (PET-OMat) chose its cut and starting positions, from which r²SCAN relaxed it, with its middle held. A reconstruction may have been missed, and no other thickness was tried.", "The values leave out spin–orbit coupling.", "The remaining notes are on the crystal's structure and ground state.", "r²SCAN puts grey tin, the reference for Sn, about 0.1 eV per atom too far below white tin, the metal (against the real difference in Mehl et al., arXiv:2010.07168). So a metal's formation energy can be about 0.1 eV too high for each Sn atom, as our fit to measured intermetallics also finds, with a wide scatter. That changes its energy above the hull only where elemental Sn is a competing phase."], "caution": "Some of these results are doubtful; see the notes after them.", "values": {"surface_energy_J_per_m2": 0.83, "work_function_eV": 4.48, "tensile_surface_stress_averaged_over_directions_N_per_m": 2.0, "outer_atoms_move_out_from_slab_middle_A": {"Sn": -0.21}}, "structure": {"cell": {"a": 6.723}, "sites": [["Ag", "4a", 0, 0, 0], ["Ag", "8c", 0.25, 0.25, 0.25], ["Sn", "4b", 0.5, 0.5, 0.5]], "relaxed_in": "r²SCAN", "starting_structure": "a calculated one from the Alexandria database", "slab": {"atoms": 32, "thickness_A": 15.5, "surface_cell": {"a": 4.75, "b": 8.23, "gamma": 90.0}}}, "ground_state": {"method": "r²SCAN", "program": "dft", "energy_above_hull_meV_per_atom": 55, "magnetic_order": "none"}, "notes_on_the_results": {"notes": ["Relaxed in a learned potential, the crystal itself gains a little by distorting, which may have lowered this surface energy by up to 0.05 J/m².", "Another cut of this face gives 0.9 J/m², as the mean of its two sides.", "Another cut of this face gives 0.75 J/m².", "The remaining notes are on the crystal's structure and ground state.", "Another structure of this formula, one built by analogy in space group Cmcm, lies 37 meV per atom below the crystal.", "Another structure of this formula, a measured one (COD 9011118) in space group Pmmn, lies 35 meV per atom below the crystal."]}, "run_times": {"this_property": ["The learned potential PET-OMat, first guess at the structure, which DFT may not use (4 atoms): 7 s on 4 vCPUs (AMD EPYC).", "The learned potential PET-OMat, screening and relaxations of candidate slabs, 3 runs (at most 112 atoms): from 38 s (1 face) to 69 s (8 faces) on 16 vCPUs, summing to 2.7 min.", "r²SCAN relaxation in a fixed cell, 5 runs (cell with vacuum, 4 steps): from 16 s (16 atoms, 64 k-points) to 54 s (40 atoms, 32 k-points) on 16 vCPUs (AMD EPYC), summing to 3.3 min.", "r²SCAN single point, 7 runs: from 18 s (16 atoms, 144 k-points, cell with vacuum) to 76 s (40 atoms, 72 k-points, cell with vacuum) on 16 vCPUs (AMD EPYC), summing to 5.6 min.", "r²SCAN single point, 2 runs (4 atoms): 26 s (2,448 k-points) and 70 s (3,024 k-points) on 4 vCPUs (AMD EPYC).", "Together these used 3.2 vCPU-hours.", "These runs were for 5 cuts of its faces together."]}}